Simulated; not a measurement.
{"formula": "CsNiBr3", "space_group": "P6_3/mmc", "property": "orbital make-up of the electronic states", "method": {"name": "r²SCAN+U+rVV10 (U = 2.4 eV on Ni), with Löwdin's projections of the states", "program": "our DFT code", "known_error": "In our tests on eleven compounds of Cr to Ni, VASP's U, which acts on other orbitals than our DFT code's, gave the d states 1 to 9 points more of the valence edge, in one made the lowest empty state another band's, and moved the d states' centre up by up to 0.4 eV and the anion's p down by up to 0.6 in the five where those were compared, while another choice of orbitals often changes a share by 10 to 60% of itself."}, "notes": ["Our DFT code projects the states on free atoms' orbitals, made orthogonal by Löwdin's method, and our own script averages over energy, so counts and shares are approximate.", "A shell's centre is the mean energy of the middle 80% of its filled states, over all its element's atoms, and its marks are the means around their 10% and 90% points. Its count includes its share of the bonds, so a formally empty shell has one too.", "Energies are from the valence-band top, and states are counted down to −12 eV, or −17 for Cs 5p and Br 4p. A shell may have gaps between its marks, so its centre is a mean and needn't be a level. Weight in a distant band can pull a mark far out, and the centre too.", "The U lowers the filled states of the shell that it acts on and raises the empty ones, so these figures depend on its size.", "The shares of the highest filled and the lowest empty state are means over any states that are degenerate with them. Those within 0.3 eV can differ, since a flatter band nearby can outweigh that state.", "The rest of the states lies in shells that aren't named, such as most elements' outer s, or in no orbital, as between the atoms. Most metals' empty p shells aren't projected on, so their neighbours' counts and shares take in part of that weight.", "The empty d shell of Cs isn't projected on, so the other atoms' shares take in part of that weight.", "These states are calculated without spin–orbit coupling, which would split Br 4p and Cs 5p.", "The remaining notes are on the crystal's structure and ground state.", "In our tests on five chlorides and bromides, the gap in r²SCAN with a U was up to 1.5 eV too narrow.", "r²SCAN+U+rVV10 can choose the wrong magnetic order, or give one to a crystal that really has none."], "structure": {"cell": {"a": 7.453, "c": 6.225}, "sites": [["Cs", "2c", "1/3", "2/3", 0.25], ["Ni", "2a", 0, 0, 0], ["Br", "6h", 0.842, 0.684, 0.25]], "relaxed_in": "r²SCAN+U+rVV10 (U = 2.4 eV on Ni)", "starting_structure": "a measured one from the Crystallography Open Database"}, "values": {"filled_shells": {"Cs 5p": {"electrons_per_atom": 6.0, "centre_eV": -6.67, "lower_mark_eV": -6.7, "upper_mark_eV": -6.5}, "Ni 3d": {"electrons_per_atom": 8.3, "centre_eV": -3.27, "lower_mark_eV": -4.9, "upper_mark_eV": -1.4}, "Br 4p": {"electrons_per_atom": 5.6, "centre_eV": -1.5, "lower_mark_eV": -3.7, "upper_mark_eV": -0.3}}, "shares_within_0.3_eV_of_the_valence_band_top_percent": {"Br 4p": 91, "Ni 3d": 8, "the rest": 1}, "shares_within_0.3_eV_of_the_conduction_band_bottom_percent": {"Ni 3d": 79, "Br 4p": 18, "the rest": 3}, "shares_of_the_highest_filled_state_percent": {"Br 4p": 90, "Ni 3d": 9, "the rest": 1}, "shares_of_the_lowest_empty_state_percent": {"Ni 3d": 80, "Br 4p": 15, "the rest": 5}}, "ground_state": {"method": "r²SCAN+U+rVV10", "program": "our DFT code", "energy_above_hull_meV_per_atom": 0, "magnetic_order": "antiferromagnetic"}, "notes_on_the_results": {"notes": ["The highest energy at which Cs 5p holds most of the states is −6.55 eV, and the next band begins 1.55 eV above that."]}, "run_times": {"this_property": ["Our DFT code, r²SCAN+U+rVV10 single point with density of states (20 atoms, 48 k-points, 360-point k-mesh for the density of states, spin-polarised): 76 s on 16 vCPUs (AMD EPYC)."]}}